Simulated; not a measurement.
{"formula": "YCuO2", "space_group": "P6_3/mmc", "property": "core-level shift in X-ray photoemission", "of": {"line": "O 1s", "reference": "IrO₂, in space group 136"}, "method": {"name": "r²SCAN without spin–orbit coupling, with a core electron taken out of one atom in a supercell of 72 atoms, and the valence electrons relaxed (ΔSCF). Our own script subtracts the reference crystal's result", "program": "VASP 6.6.1, with our DFT code and pydefect 0.10.1 for a charged supercell's images", "known_error": "In our tests on 16 lines of oxides with a gap, 11 shifts were 0.4 to 1.5 eV above the measured ones, by 1.1 on average, and the others, which were Ti's and those of the narrow-gap Bi₂O₂Se, were up to 0.8 below them."}, "notes": ["The hole leaves the supercell charged. The screening part includes a correction of +0.42 eV for its periodic images, with the electrons' permittivity of 4.2 to 4.9 that our DFT code gives in r²SCAN.", "Counted from the valence band's top, as the known error's measurements of such crystals are too, a shift tells as much of that top as of the atom's charge. Counted from the Fermi level, as most spectra are, the line would lie higher by up to that top's real distance from the conduction band. The top is r²SCAN's, whose error differs between kinds of state, so a small shift between two crystals with unlike tops may be the functional's.", "A positive shift is a higher binding energy than the reference's. The initial-state part is from the level's depth in the ground state, and the screening part is positive where the hole is screened less well than in the reference. Satellites, vibrations and surfaces are left out.", "The level's depth is from the crystal's own cell, and the screening part from two runs of the supercell with the same settings, with the hole and without. There the hole's atom is a species of its own, and the others may have softer PAW files.", "The reference was calculated at its measured structure.", "The remaining notes are on the crystal's structure and ground state.", "r²SCAN binds monovalent Cu in oxides too weakly against divalent Cu and the metal, by about 0.1 eV for each Cu atom in our test against measurement. So it makes Cu₂O unstable against CuO and Cu, though the real one is stable.", "r²SCAN puts Cu's and Ag's filled d levels too high, so such a compound's gap is typically 0.8 to 1.5 eV too narrow, and can close."], "structure": {"cell": {"a": 3.533, "c": 11.329}, "sites": [["Y", "2a", 0, 0, 0], ["Cu", "2c", "1/3", "2/3", 0.25], ["O", "4f", "1/3", "2/3", 0.0904]], "relaxed_in": "r²SCAN", "starting_structure": "a calculated one from the Materials Project"}, "values": {"binding_energy_from_the_valence_band_top_eV": 529.36, "binding_energy_shift_eV": -0.64, "initial_state_part_eV": -2.15, "screening_part_eV": 1.52, "counted_from": "the valence band's top", "reference_counted_from": "the Fermi level"}, "ground_state": {"method": "r²SCAN", "program": "our DFT code", "energy_above_hull_meV_per_atom": 20, "magnetic_order": "none"}, "run_times": {"this_property": ["Our DFT code, r²SCAN DFPT permittivity and Born charges with their ground state (8 atoms, 98 k-points, 128-point k-mesh for the field's response in a reduced basis): 1.9 min on 4 vCPUs (Intel Xeon).", "pydefect, image-charge correction: 2 s on 4 vCPUs (AMD EPYC).", "Its runs, timed or not, include those on its reference."]}}